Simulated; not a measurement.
{"formula": "LaYAsSe", "space_group": "R3m", "property": "plasma frequency and Fermi velocity", "method": {"name": "r²SCAN+rVV10", "program": "The DFT code and BoltzTraP2 26.3.1", "known_error": "In our tests on 28 metals, its plasma frequencies missed the measured ones by 13% in the median and were mostly too high, most of all in the magnets Fe and FeSn, at 1.7 and 2.6 times the measured."}, "notes": ["BoltzTraP2 interpolated the bands from 213 irreducible k-points. The sums over the Fermi surface are at 300 K, without spin–orbit coupling. The plasma frequency is Drude's, unscreened. All electrons are taken to have one mean free path λ, which isn't calculated. Correlations that make electrons heavier are left out."], "values": {"plasma_frequency_eV": 4.34, "rms_fermi_velocity_1e5_m_per_s": 7.19, "resistivity_times_mean_free_path_1e-16_ohm_m2": 19.5, "lowest_plasma_frequency_eV": 4.29, "highest_plasma_frequency_eV": 4.45, "resistivity_times_mean_free_path_along_best_axis_1e-16_ohm_m2": 18.1, "resistivity_times_mean_free_path_along_worst_axis_1e-16_ohm_m2": 20.3}, "structure": {"cell": {"a": 4.197, "c": 20.725}, "sites": [["La", "3a", 0, 0, 0], ["Y", "3a", 0, 0, 0.4933], ["As", "3a", 0, 0, 0.7519], ["Se", "3a", 0, 0, 0.2412]], "relaxed_in": "r²SCAN+rVV10", "starting_structure": "a calculated one from the Alexandria database"}, "ground_state": {"method": "r²SCAN+rVV10", "program": "dft", "energy_above_hull_meV_per_atom": 19, "magnetic_order": "none"}, "notes_on_the_results": {"notes": ["The plasma frequency is 4.29 eV in the ab plane and 4.45 along c, with a root mean square of 4.34. On their own k-mesh, these sums have 0.37 states per eV and atom at the Fermi level.", "The resistivity times λ is 20.3 × 10⁻¹⁶ Ω m² in the ab plane and 18.1 along c, with a harmonic mean of 19.5."]}, "run_times": {"this_property": ["r²SCAN+rVV10 single point with band energies, 2 runs (4 atoms, 500 k-points): 16 s (bands at 98 k-points) and 17 s (bands at 213 k-points) on 4 vCPUs (AMD EPYC).", "r²SCAN+rVV10 single point with band energies (4 atoms, 500 k-points, bands at 320 k-points): 10 s on 16 vCPUs (AMD EPYC).", "BoltzTraP2, band interpolation and Boltzmann transport, 2 runs (4 atoms, 3 bands): 6 s (98 irreducible k-points) and 6 s (213 irreducible k-points) on 4 vCPUs (Intel Xeon).", "Together these used 5.7 vCPU-minutes."]}}